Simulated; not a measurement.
{"formula": "C12H8CuIN4", "space_group": "P-1", "property": "spin–orbit splittings at the band edges", "method": {"name": "r²SCAN with spin–orbit coupling", "program": "dft", "known_error": "In our tests on 11 semiconductors with no atom heavier than tellurium, r²SCAN's split-off energies were typically 5% under the measured ones (in Carrier and Wei, arXiv:cond-mat/0403409), while its gaps are usually too narrow, and its spin splittings have had only one test against measurement (Sakano et al., arXiv:1205.3005)."}, "notes": ["The bands, and so the gap, were made self-consistent with spin–orbit coupling, with no atom moved.", "The crystal has an inversion, which with time reversal keeps every level twofold, so no band's spins are split.", "Coordinates of k are in the reciprocal axes of the conventional cell.", "The remaining notes are on the crystal's structure and ground state.", "r²SCAN binds monovalent Cu in halides too weakly against divalent Cu and the metal, by 0.3 to 0.5 eV for each Cu atom in our tests against measurement. So it makes the real CuCl, CuBr and CuI unstable, and halides with less Cu too stable.", "r²SCAN+rVV10 puts Cu's and Ag's filled d levels too high, so such a compound's gap is typically 0.6 to 1.1 eV too narrow, and can close."], "values": {"r²SCAN_gap_without_the_coupling_eV": 1.28, "r²SCAN_gap_with_the_coupling_eV": 1.26, "valence_top_at": "near k = (0, 0.5, −0.17)", "conduction_bottom_at": "zone-boundary point k = (0.5, 0, 0)", "valence_spin_splitting_meV": 0, "valence_spin_splitting_coefficient_α_eV_Å": 0, "conduction_spin_splitting_meV": 0, "conduction_spin_splitting_coefficient_α_eV_Å": 0}, "structure": {"cell": {"a": 8.064, "b": 8.879, "c": 9.26, "alpha": 91.53, "beta": 94.27, "gamma": 111.22}, "sites": [["Cu", "2i", 0.0786, 0.0568, 0.3875], ["C", "2i", 0.053, 0.7343, 0.9542], ["C", "2i", 0.0855, 0.1459, 0.8821], ["C", "2i", 0.0979, 0.2418, 1.0059], ["C", "2i", 0.1833, 0.4096, 0.3702], ["C", "2i", 0.2129, 0.901, 0.1674], ["C", "2i", 0.2122, 0.8095, 0.0423], ["C", "2i", 0.2868, 0.5657, 0.3393], ["C", "2i", 0.2927, 0.499, 0.7099], ["C", "2i", 0.3735, 0.7939, 0.0062], ["C", "2i", 0.4145, 0.3195, 0.3471], ["C", "2i", 0.4623, 0.5997, 0.31], ["C", "2i", 0.473, 0.5266, 0.6858], ["N", "2i", 0.0662, 0.923, 0.2051], ["N", "2i", 0.1448, 0.4744, 0.7274], ["N", "2i", 0.2445, 0.2873, 0.3731], ["N", "2i", 0.4944, 0.2184, 0.0221], ["H", "2i", 0.0459, 0.3791, 0.3942], ["H", "2i", 0.0512, 0.6602, 0.8589], ["H", "2i", 0.2006, 0.1224, 0.8496], ["H", "2i", 0.2258, 0.2954, 0.0687], ["H", "2i", 0.2294, 0.6585, 0.3415], ["H", "2i", 0.3343, 0.9563, 0.239], ["H", "2i", 0.4638, 0.221, 0.3543], ["H", "2i", 0.4512, 0.2791, 0.7117], ["I", "2i", 0.2424, 0.9388, 0.5875]], "relaxed_in": "r²SCAN+rVV10", "starting_structure": "a measured one from the Crystallography Open Database"}, "ground_state": {"method": "r²SCAN+rVV10", "program": "dft", "energy_above_hull_meV_per_atom": 280, "magnetic_order": "none"}, "notes_on_the_results": {"notes": ["Without the coupling, neither edge is a threefold level that lies clear of the other bands, so no split-off energy is given.", "The remaining notes are on the crystal's structure and ground state.", "Its volume ends 7% smaller than in the measured structure from which it began. The calculation leaves out thermal and zero-point expansion."]}, "run_times": {"this_property": ["r²SCAN single point, 2 runs (52 atoms): 9 s (18 k-points) and 27 s (72 k-points) on 16 vCPUs (Intel Xeon).", "r²SCAN single point with band energies, 2 runs (52 atoms, 18 k-points): 24 s (bands at 52 k-points) and 49 s (bands at 107 k-points) on 16 vCPUs (Intel Xeon).", "r²SCAN+SOC single point with band energies (52 atoms, 18 k-points, with a search for the band edges over many further k-points): 53 s on 16 vCPUs (Intel Xeon).", "Together these used 43 vCPU-minutes."]}}